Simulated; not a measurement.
{"formula": "BI3", "space_group": "P6_3/m", "property": "lattice thermal conductivity", "of": {"temperature_K": 600}, "method": {"name": "the phonons' Boltzmann equation with three-phonon, four-phonon and isotope scattering, and wave-like tunnelling between branches, on forces from r²SCAN+rVV10", "program": "The DFT code, phono3py 4.13 and FourPhonon 1.3, with our own scripts for the force constants", "known_error": "In our tests near 300 K, some in PBEsol, crystals that were too anharmonic for this method or had imaginary modes came out at 0.3 to 4 times the measured value."}, "notes": ["Wavevectors q are in the reciprocal axes of the conventional cell.", "The values leave out spin–orbit coupling.", "The remaining notes are on the crystal's structure and ground state.", "In a crystal of molecules, the gap in r²SCAN+rVV10 was typically 35 to 45% narrower than by G₀W₀ in our tests.", "With spin–orbit coupling a gap in r²SCAN+rVV10 is usually too narrow, so it needn't be nearer the real one than the gap without."], "caution": "Some of these results are doubtful; see the notes after them.", "structure": {"cell": {"a": 6.982, "c": 7.19}, "sites": [["B", "2c", "1/3", "2/3", 0.25], ["I", "6h", 0.0388, 0.3545, 0.25]], "relaxed_in": "r²SCAN+rVV10", "starting_structure": "a measured one from the Crystallography Open Database"}, "values": {"conductivity_W_per_m_K": null}, "ground_state": {"method": "r²SCAN+rVV10", "program": "dft", "energy_above_hull_meV_per_atom": 0, "magnetic_order": "none"}, "notes_on_the_results": {"notes": ["The conductivity isn't settled, since at 600 K the calculated widths of its phonons are on average 32.5% of their frequencies, counting none as over 100%, and we trust this perturbation theory only up to 8%. Without four-phonon scattering, whose calculated rates are unsure once they are so high, the mean width would be 2.7%. The fitted force constants give no imaginary phonon.", "Much of the heat would pass by tunnelling between modes, which this method overestimates in a crystal of weakly bound layers, chains or molecules. The solution itself came to 0.16 W/(m K), as a mean over directions. That and the figures below may be far off, and count as no values. In our tests, crystals that were too anharmonic mostly came out at 0.4 to 0.9 times their measured conductivities, but CuI at 4 times. The force constants were fitted to the forces in 108 randomly displaced supercells, with Born charges found by perturbation theory with r²SCAN.", "By direction, the solution came to 0.20 W/(m K) in the plane of a and b, and 0.07 along c. The lowest isn't settled, since much of it is tunnelling between modes, which this method overestimates across weakly bound layers or chains. The middle principal value, 0.20, may be too high, since 79% of it is tunnelling between modes, which this method overestimates across weakly bound chains or molecules.", "The heat capacity is 1.05 MJ/(m³ K). In displacements as large as classical thermal motion's, the cubic forces are 26% of the harmonic ones. The strongest bonds set that figure, which says little of a loosely held atom. Over all the modes, most of which carry little heat, the phonons' widths are on average 32.5% of their frequencies, and would be 2.7% without four-phonon scattering. Four-phonon collisions make 51% of the scattering of those that carry the heat.", "Half of the heat is carried by phonons below 17 cm⁻¹, and nine tenths below 43, in a spectrum that reaches 714 and whose widest gap runs from 311 to 681. Half is carried by free paths of over 1.7 nm, in modes that hold 1.1% of the heat capacity. Half is carried by phonons that are faster than 0.99 km/s, and half by those that live longer than 1.7 ps. These medians follow whichever modes still carry the heat, so more scattering can raise them.", "By frequency, in steps of 20 cm⁻¹ from zero, the shares of the heat are 59, 29, 4, 0, 0 and 5%, with 3% above 120. By branch, counted from the lowest at each wavevector, the first 6 carry 24, 26, 27, 3, 3 and 1%, and the other 18 together 15%.", "These are the 8 modes with the largest shares of the heat on this mesh of 1,331 wavevectors, each with its number of equivalent wavevectors, its frequency, speed and lifetime, and their joint share: branch 3 at q = (1/11, 0, 1/11), ×12, 12 cm⁻¹, 1.8 km/s, 3.2 ps, 4.5%; branch 3 at q = (1/11, 0, 0), ×6, 10 cm⁻¹, 1.9 km/s, 4.1 ps, 4.2%; branch 1 at q = (1/11, 0, 1/11), ×12, 7 cm⁻¹, 1.1 km/s, 6.0 ps, 3.3%; branch 2 at q = (1/11, 0, 0), ×6, 7 cm⁻¹, 1.3 km/s, 6.3 ps, 3.1%; branch 1 at q = (1/11, 0, 0), ×6, 5 cm⁻¹, 1.0 km/s, 10 ps, 3.1%; branch 2 at q = (1/11, 0, 1/11), ×12, 8 cm⁻¹, 1.2 km/s, 4.4 ps, 2.9%; branch 3 at q = (0, 0, 1/11), ×2, 7 cm⁻¹, 1.7 km/s, 7.7 ps, 1.9%; branch 3 at q = (1/11, 1/11, 1/11), ×12, 18 cm⁻¹, 1.6 km/s, 1.9 ps, 1.9%. The modes nearest Γ also stand for the longer waves that the mesh misses, so their shares, and those of the lowest frequencies, depend on the mesh. The four-phonon rates are sampled at random, so the lifetime and share of a mode that is scattered mostly that way can be far off.", "It would be the same with one isotope of each element, and the same by relaxation times. Tunnelling between modes gives 74% of it, or 0.12 W/(m K), which is left out of the shares of the heat above. Our own correction for the longest sound waves, which phono3py's mesh samples poorly, gives 3% of the conductivity. In grains of 100 nm, whose walls scatter every phonon, it is 0.16 W/(m K), or 100% as much. That includes 0.12 W/(m K) of tunnelling, which was calculated again with the walls' scattering added to the modes' widths. Of the heat in those grains, tunnelling aside, half is carried below 18 cm⁻¹ and nine tenths below 44, and the lowest three branches carry 78%. Tunnelling isn't calculated again for the mean value with one isotope of each element, but is held at 0.12 W/(m K). No value is given without four-phonon scattering, since it came out over three times as high or unphysical, as can happen where a mode has almost no three-phonon decay on the mesh.", "By the fitted force constants, the lowest optical mode at Γ is 29 cm⁻¹, moving the atoms mostly perpendicular to c, with 97% of its kinetic energy on I; and the lowest mode of the waves that double the cell, at A, is 21 cm⁻¹, moving the atoms mostly perpendicular to c, with 97% of its kinetic energy on I. Under 40 cm⁻¹ the fit can be off by tens of cm⁻¹, and can hide a weak instability. A mode can be low because its atoms are heavy, so these shares needn't show which atom is held most loosely.", "At 600 K its phonons are strongly damped. Heat then also shifts their frequencies, which is left out, and can change the value by a third or more.", "A separate calculation of its harmonic spectrum, by frozen waves, found no imaginary mode at its own wavevectors."]}, "run_times": {"this_property": ["Drawing of randomly displaced supercells: 1 s on 4 vCPUs (AMD EPYC).", "r²SCAN+rVV10 single point, 78 runs: from 9 s (24 atoms, 2 k-points) to 39 s (24 atoms, 2×2×2 k-mesh) on 4 vCPUs (Intel Xeon), summing to 31 min.", "r²SCAN+rVV10 single point, 34 runs: from 8 s to 28 s (both of those: 40 atoms, 4 k-points) on 16 vCPUs, summing to 7.1 min.", "r²SCAN DFPT permittivity and Born charges with their ground state (8 atoms, 4×4×4 k-mesh, further k-points of its own for the field's response): 10 s on 16 vCPUs (Intel Xeon).", "phono3py and FourPhonon, phonon Boltzmann transport with three-phonon scattering and randomly sampled four-phonon processes, after a fit of force constants to given forces (8 atoms, 1,331 three-phonon q-points): 3.1 min on 16 vCPUs (AMD EPYC).", "Together these used 4.8 vCPU-hours."]}}